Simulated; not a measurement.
{"formula": "Y5CTe5", "space_group": "C2/m", "property": "electric field gradients and quadrupole couplings", "method": {"name": "r²SCAN+rVV10", "program": "dft", "known_error": "In our tests on 74 crystals, 83 quadrupole couplings of various elements lay typically 10% from the measured ones, and within 25% four times in five, though small ones can be far off."}, "notes": ["The gradients are for atoms at rest. Vzz is the tensor's principal value of largest size. A site's number counts its element's sites in the structure's order.", "Spin–orbit coupling is left out, which can move the gradients at and beside Te. In our tests it moved some heavy elements' by next to nothing, and Bi's in Bi₂Se₃ by over half."], "structure": {"cell": {"a": 13.335, "b": 5.993, "c": 8.364, "beta": 109.26}, "sites": [["Y", "2a", 0, 0, 0], ["Y", "4i", 0.3562, 0, 0.1405], ["Y", "4i", 0.3591, 0, 0.7135], ["C", "2b", 0, 0.5, 0], ["Te", "2d", 0, 0.5, 0.5], ["Te", "4i", 0.1597, 0, 0.8151], ["Te", "4i", 0.1792, 0, 0.3349]], "relaxed_in": "r²SCAN+rVV10", "starting_structure": "a calculated one from the Alexandria database"}, "values": {"sites": {"Y1": {"Vzz_1e21_V_per_m2": -1.67, "asymmetry": 0.64}, "Y2": {"Vzz_1e21_V_per_m2": -3.83, "asymmetry": 0.64}, "Y3": {"Vzz_1e21_V_per_m2": -3.64, "asymmetry": 0.16}, "C": {"Vzz_1e21_V_per_m2": 2.2, "asymmetry": 0.27, "Vzz_axis": "along b"}, "Te1": {"Vzz_1e21_V_per_m2": 8.89, "asymmetry": 0.4}, "Te2": {"Vzz_1e21_V_per_m2": -4.73, "asymmetry": 0.08}, "Te3": {"Vzz_1e21_V_per_m2": 1.77, "asymmetry": 0.66}}}, "ground_state": {"method": "r²SCAN+rVV10", "program": "dft", "energy_above_hull_meV_per_atom": 79, "magnetic_order": "none"}, "notes_on_the_results": {"notes": ["By Löwdin's projections, C's p orbital along the axis of Vzz holds 1.08 electrons, and the two across it 1.21 each on average. These counts move charge from anions to cations, so they compare only between sites with like neighbours, and to about 0.03 electron. In our tests an imbalance of under 0.2 electron followed the gradient poorly.", "At Y1, Y2, Y3, Te1, Te2 and Te3, a coarser mesh of k-points may change the gradient by up to a quarter, or by 0.04 × 10²¹ V/m² where it is small.", "The remaining notes are on the crystal's structure and ground state.", "The ground state's Fermi level lies about 0.7 eV above a gap of about 0.4 eV, with 1 electron between them for every 11 atoms."]}, "run_times": {"this_property": ["r²SCAN+rVV10 single point with electric field gradients, 2 runs (11 atoms): 15 s (288 k-points) and 16 s (600 k-points) on 16 vCPUs.", "r²SCAN+rVV10 single point (11 atoms, 288 k-points): 18 s on 16 vCPUs (AMD EPYC).", "Together these used 13 vCPU-minutes."]}}